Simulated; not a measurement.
{"formula": "TiTa2", "space_group": "P4_2/mnm", "property": "orbital make-up of the electronic states", "method": {"name": "r²SCAN, with Löwdin's projections of the states", "program": "our DFT code", "known_error": "In our tests on 61 crystals, our DFT code and VASP agreed within 0.05 eV on a centre and 1 point on a share nine times in ten, but another choice of orbitals often changes a share by 10 to 60% of itself, and typically moves a centre by 0.1 eV, or by 0.3 for an early metal's d and 0.7 for a metal's p."}, "notes": ["Our DFT code projects the states on free atoms' orbitals, made orthogonal by Löwdin's method, and our own script averages over energy, so counts and shares are approximate.", "A shell's centre is the mean energy of the middle 80% of its filled states, over all its element's atoms, and its marks are the means around their 10% and 90% points. Its count includes its share of the bonds, so a formally empty shell has one too.", "Energies are from the Fermi level, and states are counted down to −17 eV. A shell may have gaps between its marks, so its centre is a mean and needn't be a level. Weight in a distant band can pull a mark far out, and the centre too.", "Densities of states are of both spins, and are converged to about 5%, except beside narrow peaks and in dips. Those at the Fermi level are averaged over about 0.1 eV, so beside a steep edge they take in its tail.", "The rest of the states lies in shells that aren't named, such as most elements' outer s, or in no orbital, as between the atoms. Most metals' empty p shells aren't projected on, so their neighbours' counts and shares take in part of that weight.", "These states are calculated without spin–orbit coupling, which would split Ta 5d."], "values": {"filled_shells": {"Ti 3d": {"electrons_per_atom": 2.9, "centre_eV": -1.13, "lower_mark_eV": -3.1, "upper_mark_eV": -0.2}, "Ta 5d": {"electrons_per_atom": 4.1, "centre_eV": -1.5, "lower_mark_eV": -3.4, "upper_mark_eV": -0.3}}, "states_at_the_fermi_level_per_eV_per_atom": 1.06, "mean_states_per_eV_per_atom_in_ranges_from_the_fermi_level": {"−1.5 to 0 eV": 1.68, "−0.3 to 0 eV": 1.65, "0 to 0.3 eV": 0.77, "0 to 1.5 eV": 0.79}, "shares_at_the_fermi_level_percent": {"Ta 5d": 53, "Ti 3d": 31, "the rest": 16}, "states_at_the_fermi_level_per_eV_per_atom_of_its_element": {"Ti 3d": 1.0, "Ta 5d": 0.85}}, "structure": {"cell": {"a": 10.139, "c": 5.173}, "sites": [["Ti", "2a", 0, 0, 0], ["Ti", "8i", 0.0683, 0.7393, 0], ["Ta", "4f", 0.3954, 0.3954, 0], ["Ta", "8i", 0.1276, 0.4646, 0], ["Ta", "8j", 0.1792, 0.1792, 0.2513]], "relaxed_in": "r²SCAN", "starting_structure": "a calculated one from the Open Quantum Materials Database"}, "ground_state": {"method": "r²SCAN", "program": "our DFT code", "energy_above_hull_meV_per_atom": 49, "magnetic_order": "none"}, "notes_on_the_results": {"notes": ["Within 1.5 eV of the Fermi level the density of states, per eV and atom and averaged over about 0.1 eV, is highest (2.09) at −1.05 eV. It stays above half of that from −1.38 to +0.03 eV. Within 1.5 eV of the Fermi level it is lowest (0.62) at +0.40 eV."]}, "run_times": {"this_property": ["Our DFT code, r²SCAN single point with density of states (30 atoms, 112 k-points, 637-point k-mesh for the density of states): 2.8 min on 16 vCPUs (Intel Xeon)."]}}